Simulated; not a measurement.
{"formula": "Cu2Ge3O8", "space_group": "C2/m", "property": "electric field gradients and quadrupole couplings", "method": {"name": "r²SCAN+U (U = 3 eV on Cu)", "program": "dft", "known_error": "In our tests on 74 crystals, none a known magnet or with a U, 83 quadrupole couplings lay typically 10% from the measured ones, but small ones can be far off, and in four salts with nearly degenerate d orbitals Fe's Mössbauer splittings were mostly 1.6 to 3 times too large."}, "notes": ["The gradients are for atoms at rest. Vzz is the tensor's principal value of largest size. A coupling is the size of eQVzz/h, for the isotope's tabulated quadrupole moment Q (Stone, IAEA, INDC(NDS)-0833, 2021). A site's number counts its element's sites in the structure's order.", "The remaining notes are on the crystal's structure and ground state.", "In our tests on ten oxides and oxychlorides of divalent Cu, the gap in r²SCAN with a U missed measured ones by 0.4 eV on average, and was from 1.0 too narrow to 0.4 too wide.", "r²SCAN+U can choose the wrong magnetic order, or give one to a crystal that really has none."], "caution": "The crystal's structure or ground state is in some doubt; see the notes after the results.", "values": {"sites": {"Cu": {"Vzz_1e21_V_per_m2": -23.5, "asymmetry": 0.01, "Vzz_axis": "towards a neighbouring O", "isotope": "63Cu", "quadrupole_coupling_size_MHz": 125, "highest_NQR_line_MHz": 62.5}, "Ge1": {"Vzz_1e21_V_per_m2": -4.63, "asymmetry": 0.22, "isotope": "73Ge", "quadrupole_coupling_size_MHz": 21.9, "highest_NQR_line_MHz": 3.64}, "Ge2": {"Vzz_1e21_V_per_m2": 6.32, "asymmetry": 0.48, "isotope": "73Ge", "quadrupole_coupling_size_MHz": 29.9, "highest_NQR_line_MHz": 4.9}, "O1": {"Vzz_1e21_V_per_m2": -7.02, "asymmetry": 0.08, "isotope": "17O", "quadrupole_coupling_size_MHz": 4.34, "highest_NQR_line_MHz": 1.3}, "O2": {"Vzz_1e21_V_per_m2": -10.5, "asymmetry": 0.49, "isotope": "17O", "quadrupole_coupling_size_MHz": 6.49, "highest_NQR_line_MHz": 1.87}, "O3": {"Vzz_1e21_V_per_m2": -4.39, "asymmetry": 0.13, "isotope": "17O", "quadrupole_coupling_size_MHz": 2.72, "highest_NQR_line_MHz": 0.813}}}, "structure": {"cell": {"a": 9.779, "b": 5.633, "c": 4.951, "beta": 101.01}, "sites": [["Cu", "4i", 0.281, 0, 0.9304], ["Ge", "2a", 0, 0, 0], ["Ge", "4h", 0, 0.2615, 0.5], ["O", "4i", 0.0964, 0, 0.3628], ["O", "4i", 0.3951, 0, 0.6077], ["O", "8j", 0.1164, 0.227, 0.8669]], "relaxed_in": "r²SCAN+U (U = 3 eV on Cu)", "starting_structure": "a calculated one from the Alexandria database"}, "ground_state": {"method": "r²SCAN+U", "program": "dft", "energy_above_hull_meV_per_atom": 61, "magnetic_order": "antiferromagnetic"}, "notes_on_the_results": {"notes": ["By Löwdin's projections, Cu's d orbitals hold 9.25 electrons, and dxy + dx²−y² − (dxz + dyz)/2 − dz² is −0.69, with z along the axis of Vzz. These counts move charge from anions to cations, so they compare only between sites with like neighbours, and to about 0.03 electron. A positive imbalance makes Vzz more positive, but uneven p orbitals, which aren't counted, often outweigh it.", "The gradients are those of the magnetic state, whose order, uneven filling of the orbitals or slight distortion can give a site a gradient or an asymmetry that the structure's symmetry forbids. Where it makes a site's atoms differ, the largest is given. Vzz runs from −4.39 to −4.14 at O3. An NQR line leaves out the hyperfine field of that order, which would split it.", "The remaining notes are on the crystal's structure and ground state.", "The electrons with a U may settle in several states, and this is the lowest that a search found in this cell."]}, "run_times": {"this_property": ["r²SCAN+U single point with electric field gradients (26 atoms, 168 k-points, spin-polarised): 74 s on 16 vCPUs (AMD EPYC).", "r²SCAN+U single point (26 atoms, 168 k-points, spin-polarised): 72 s on 16 vCPUs (AMD EPYC).", "Together these used 39 vCPU-minutes."]}}